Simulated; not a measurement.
{"formula": "La5Ga2Te", "space_group": "I4/mcm", "property": "electric field gradients and quadrupole couplings", "method": {"name": "r²SCAN", "program": "dft", "known_error": "In our tests on 74 crystals, none a known magnet or with a U, 83 quadrupole couplings lay typically 10% from the measured ones, but small ones can be far off, and in four salts with nearly degenerate d orbitals Fe's Mössbauer splittings were mostly 1.6 to 3 times too large."}, "notes": ["The gradients are for atoms at rest. Vzz is the tensor's principal value of largest size. A coupling is the size of eQVzz/h, for the isotope's tabulated quadrupole moment Q (Stone, IAEA, INDC(NDS)-0833, 2021). A site's number counts its element's sites in the structure's order.", "Spin–orbit coupling is left out, which can move the gradients at and beside Te. In our tests it moved some heavy elements' by next to nothing, and Bi's in Bi₂Se₃ by over half.", "The gradients are those of the magnetic state, whose order, uneven filling of the orbitals or slight distortion can give a site a gradient or an asymmetry that the structure's symmetry forbids. Where it makes a site's atoms differ, the largest is given. An NQR line leaves out the hyperfine field of that order, which would split it."], "caution": "Some of these results are doubtful; see the notes after them.", "values": {"sites": {"La1": {"Vzz_1e21_V_per_m2": 15.1, "asymmetry": 0.0, "isotope": "139La", "quadrupole_coupling_size_MHz": 75.1, "highest_NQR_line_MHz": 16.1}, "La2": {"Vzz_1e21_V_per_m2": 2.93, "asymmetry": 0.3, "isotope": "139La", "quadrupole_coupling_size_MHz": 14.6, "highest_NQR_line_MHz": 3.1}, "Ga": {"Vzz_1e21_V_per_m2": -5.14, "asymmetry": 0.01, "Vzz_axis": "at right angles to c", "isotope": "69Ga", "quadrupole_coupling_size_MHz": 21.3, "highest_NQR_line_MHz": 10.6}, "Te": {"Vzz_1e21_V_per_m2": -6.12, "asymmetry": 0.0}}}, "structure": {"cell": {"a": 8.637, "c": 13.355}, "sites": [["La", "4c", 0, 0, 0], ["La", "16l", 0.151, 0.651, 0.1419], ["Ga", "8h", 0.349, 0.849, 0], ["Te", "4a", 0, 0, 0.25]], "relaxed_in": "r²SCAN", "starting_structure": "a calculated one from the Alexandria database"}, "ground_state": {"method": "r²SCAN", "program": "dft", "energy_above_hull_meV_per_atom": 36, "magnetic_order": "ferromagnetic"}, "notes_on_the_results": {"notes": ["Among the atoms of Ga, Vzz lies along 2 different directions.", "By Löwdin's projections, Ga's p orbital along the axis of Vzz holds 0.87 electrons, and the two across it 0.76 each on average. These counts move charge from anions to cations, so they compare only between sites with like neighbours, and to about 0.03 electron. In our tests an imbalance of under 0.2 electron followed the gradient poorly.", "At La1, La2 and Te, a coarser mesh of k-points may change the gradient by up to a quarter, or by 0.04 × 10²¹ V/m² where it is small.", "The remaining notes are on the crystal's structure and ground state.", "DFT often gives a metal weak moments that the real one lacks, so this one's may not be real."]}, "run_times": {"this_property": ["r²SCAN single point with electric field gradients, 2 runs (16 atoms, spin-polarised): 46 s (200 k-points) and 54 s (432 k-points) on 16 vCPUs.", "r²SCAN single point (16 atoms, 200 k-points, spin-polarised): 65 s on 16 vCPUs (Intel Xeon).", "Together these used 44 vCPU-minutes."]}}